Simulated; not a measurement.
{"formula": "Sc2FeRh9", "space_group": "P4/mmm", "property": "orbital make-up of the electronic states", "method": {"name": "r²SCAN, with Löwdin's projections of the states", "program": "our DFT code", "known_error": "In our tests on 61 crystals, our DFT code and VASP agreed within 0.05 eV on a centre and 1 point on a share nine times in ten, but another choice of orbitals often changes a share by 10 to 60% of itself, and typically moves a centre by 0.1 eV, or by 0.3 for an early metal's d and 0.7 for a metal's p."}, "notes": ["Our DFT code projects the states on free atoms' orbitals, made orthogonal by Löwdin's method, and our own script averages over energy, so counts and shares are approximate.", "A shell's centre is the mean energy of the middle 80% of its filled states, over all its element's atoms, and its marks are the means around their 10% and 90% points. Its count includes its share of the bonds, so a formally empty shell has one too.", "Energies are from the Fermi level, and states are counted down to −12 eV, or −17 for Sc 3d. A shell may have gaps between its marks, so its centre is a mean and needn't be a level. Weight in a distant band can pull a mark far out, and the centre too.", "Densities of states are of both spins, and are converged to about 5%, except beside narrow peaks and in dips. Those at the Fermi level are averaged over about 0.1 eV, so beside a steep edge they take in its tail.", "The rest of the states lies in shells that aren't named, such as most elements' outer s, or in no orbital, as between the atoms. Most metals' empty p shells aren't projected on, so their neighbours' counts and shares take in part of that weight.", "The d shell of Sc is wide enough to take in part of the neighbours' states, so its weight in the filled states and at the Fermi level can be too high.", "The remaining notes are on the crystal's structure and ground state.", "r²SCAN puts the magnetic metals Cr, Fe and Co too low in energy beside many of their compounds, so one that has been made can seem unstable, most of all where that element is among its competing phases.", "r²SCAN can give a metal moments that are too large, or that the real one lacks, and can choose the wrong order."], "structure": {"cell": {"a": 3.851, "c": 11.616}, "sites": [["Sc", "2g", 0, 0, 0.3309], ["Fe", "1a", 0, 0, 0], ["Rh", "1c", 0.5, 0.5, 0], ["Rh", "2e", 0, 0.5, 0.5], ["Rh", "2h", 0.5, 0.5, 0.3299], ["Rh", "4i", 0, 0.5, 0.1571]], "relaxed_in": "r²SCAN", "starting_structure": "a calculated one from the Alexandria database"}, "values": {"filled_shells": {"Sc 3d": {"electrons_per_atom": 1.8, "centre_eV": -2.51, "lower_mark_eV": -4.6, "upper_mark_eV": -0.6}, "Fe 3d": {"electrons_per_atom": 6.4, "centre_eV": -3.66, "lower_mark_eV": -5.3, "upper_mark_eV": -1.0}, "Rh 4d": {"electrons_per_atom": 8.3, "centre_eV": -2.61, "lower_mark_eV": -4.7, "upper_mark_eV": -0.7}}, "states_at_the_fermi_level_per_eV_per_atom": 0.84, "mean_states_per_eV_per_atom_in_ranges_from_the_fermi_level": {"−1.5 to 0 eV": 1.4, "−0.3 to 0 eV": 0.95, "0 to 0.3 eV": 0.78, "0 to 1.5 eV": 0.8}, "shares_at_the_fermi_level_percent": {"Rh 4d": 72, "Fe 3d": 7, "Sc 3d": 7, "the rest": 15}, "states_at_the_fermi_level_per_eV_per_atom_of_its_element": {"Sc 3d": 0.34, "Fe 3d": 0.69, "Rh 4d": 0.8}}, "ground_state": {"method": "r²SCAN", "program": "our DFT code", "energy_above_hull_meV_per_atom": 25, "magnetic_order": "ferromagnetic"}, "notes_on_the_results": {"notes": ["Within 1.5 eV of the Fermi level the density of states, per eV and atom and averaged over about 0.1 eV, is highest (1.90) at −0.90 eV. Within 1.5 eV of the Fermi level it is lowest (0.64) at the upper end of that range."]}, "run_times": {"this_property": ["Our DFT code, r²SCAN single point with density of states (12 atoms, 243 k-points, 1,734-point k-mesh for the density of states, spin-polarised): 47 s on 16 vCPUs (AMD EPYC)."]}}